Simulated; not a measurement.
{"formula": "Cs3HgCd2F9", "space_group": "P-3m1", "property": "orbital make-up of the electronic states", "method": {"name": "r²SCAN, with Löwdin's projections of the states", "program": "our DFT code", "known_error": "In our tests on 61 crystals, our DFT code and VASP agreed within 0.05 eV on a centre and 1 point on a share nine times in ten, but another choice of orbitals often changes a share by 10 to 60% of itself, and typically moves a centre by 0.1 eV, or by 0.3 for an early metal's d and 0.7 for a metal's p."}, "notes": ["Our DFT code projects the states on free atoms' orbitals, made orthogonal by Löwdin's method, and our own script averages over energy, so counts and shares are approximate.", "A shell's centre is the mean energy of the middle 80% of its filled states, over all its element's atoms, and its marks are the means around their 10% and 90% points. Its count includes its share of the bonds, so a formally empty shell has one too.", "What a shell has below the lowest energy that is counted, as in the 2s bands of N, O and F, is left out, so its count can be short.", "In our tests against measurement (in arXiv:1505.05245 and arXiv:2007.11150), r²SCAN put the d states of Zn and Cd 1.6 to 3.2 eV too high.", "Energies are from the valence-band top, and states are counted down to −12 eV, or −17 for Cs 5p, Hg 5d and Cd 4d. A shell may have gaps between its marks, so its centre is a mean and needn't be a level. Weight in a distant band can pull a mark far out, and the centre too.", "The shares of the highest filled and the lowest empty state are means over any states that are degenerate with them. Those within 0.3 eV can differ, since a flatter band nearby can outweigh that state.", "The empty d shell of Cs isn't projected on, so the other atoms' shares take in part of that weight.", "These states are calculated without spin–orbit coupling, which would split Cs 5p and Hg 5d.", "The remaining notes are on the crystal's structure and ground state.", "The gap of a halide in r²SCAN is typically 25 to 35% too narrow, by our tests."], "caution": "Some of these results are doubtful; see the notes after them.", "values": {"filled_shells": {"Cs 5p": {"electrons_per_atom": 6.0, "centre_eV": -5.54, "lower_mark_eV": -6.0, "upper_mark_eV": -4.3}, "Hg 5d": {"electrons_per_atom": 9.9, "centre_eV": -3.96, "lower_mark_eV": -5.3, "upper_mark_eV": -1.1}, "Cd 4d": {"electrons_per_atom": 9.9, "centre_eV": -5.56, "lower_mark_eV": -6.3, "upper_mark_eV": -3.2}, "F 2p": {"electrons_per_atom": 5.8, "centre_eV": -2.11, "lower_mark_eV": -4.7, "upper_mark_eV": -1.3}}, "shares_within_0.3_eV_of_the_valence_band_top_percent": {"F 2p": 68, "Hg 5d": 20, "Cd 4d": 10, "the rest": 1}, "shares_within_0.3_eV_of_the_conduction_band_bottom_percent": {"F 2p": 8, "the rest": 92}, "shares_of_the_highest_filled_state_percent": {"F 2p": 69, "Hg 5d": 19, "Cd 4d": 12, "the rest": 1}, "shares_of_the_lowest_empty_state_percent": {"F 2p": 4, "the rest": 96}}, "structure": {"cell": {"a": 6.38, "c": 7.819}, "sites": [["Cs", "1a", 0, 0, 0], ["Cs", "2d", "1/3", "2/3", 0.3355], ["Hg", "1b", 0, 0, 0.5], ["Cd", "2d", "1/3", "2/3", 0.8386], ["F", "3e", 0.5, 0, 0], ["F", "6i", 0.1698, 0.8302, 0.6714]], "relaxed_in": "r²SCAN", "starting_structure": "a calculated one from the Alexandria database"}, "ground_state": {"method": "r²SCAN", "program": "our DFT code", "energy_above_hull_meV_per_atom": 0, "magnetic_order": "none"}, "notes_on_the_results": {"notes": ["The highest energy at which Cs 5p holds most of the states is −5.41 eV, with no empty range between that and the next filled states.", "The rest of the states lies in shells that aren't named, such as most elements' outer s, or in no orbital, as between the atoms. At the conduction-band bottom it is so large that the named shells are a poor description. Most metals' empty p shells aren't projected on, so their neighbours' counts and shares take in part of that weight."]}, "run_times": {"this_property": ["Our DFT code, r²SCAN single point with density of states (15 atoms, 100 k-points, 700-point k-mesh for the density of states): 22 s on 16 vCPUs (Intel Xeon)."]}}